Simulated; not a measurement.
{"formula": "K2Mg(CO3)2", "space_group": "R-3m", "property": "relaxed structure and ground state", "method": {"name": "r²SCAN", "program": "VASP 6.6.1", "in_general": "The crystal is relaxed with density functional theory in VASP, a plane-wave PAW code, using r²SCAN, a meta-GGA functional, with spin. DFT starts from a learned potential's guess (PET-MAD or PET-OMat) where that lies near the starting structure, and from the starting structure too where the guess goes far. A few collinear magnetic orders are tried wherever a moment survives, and the relaxation keeps the starting symmetry unless such an order lowers it. All this is at 0 K, for perfectly ordered crystals, without zero-point energy, spin–orbit coupling, a Hubbard U or long-range dispersion forces. VASP gives the energies, forces and stresses, and our own optimiser moves the atoms and the cell, with the stress corrected for the finite cutoff."}, "structure": {"cell": {"a": 5.147, "c": 17.174}, "sites": [["K", "6c", 0, 0, 0.2103], ["Mg", "3a", 0, 0, 0], ["C", "6c", 0, 0, 0.4039], ["O", "18h", 0.1445, 0.8555, 0.5948]], "relaxed_in": "r²SCAN", "starting_structure": "a calculated one from the Materials Project", "before_relaxation": {"space_group": "R-3m", "cell": {"a": 5.16, "c": 17.102}, "sites": [["K", "6c", 0, 0, 0.2105], ["Mg", "3a", 0, 0, 0], ["C", "6c", 0, 0, 0.4041], ["O", "18h", 0.1446, 0.8554, 0.5947]]}}, "values": {"volume_Å3_per_atom": 11.94, "density_g_per_cm3": 2.81, "formation_energy_eV_per_atom": -2.064, "cohesive_energy_eV_per_atom": 5.29, "band_gap_eV": 4.85, "least_direct_gap_eV": 4.85, "magnetic_order": "none"}, "notes_on_the_results": {"notes": ["Relaxed K₂Mg(CO₃)₂: space group R-3m, 11 atoms in the primitive cell, 11.94 Å³ per atom, 2.81 g/cm³", "Neighbours: K has 9 O (6 at 2.73 and 3 at 2.91 Å), 4 C (3 at 3.11 and 1 at 3.32 Å) and 3 K at 3.33 Å [3 more O at 3.59 Å]. Mg has 6 O at 2.09 Å [MgO₆ octahedron]. C has 3 O at 1.29 Å and 4 K (3 at 3.11 and 1 at 3.32 Å). O has 1 C at 1.29 Å, 1 Mg at 2.09 Å and 3 K (2 at 2.73 and 1 at 2.91 Å). The shortest K–Mg distance is 3.61 Å.", "Formation energy: −2.064 eV per atom, from bcc K (space group Im-3m), hcp Mg (space group P6_3/mmc), graphite (space group P6_3/mmc) and O₂ molecules.", "Magnetism: no moments survive from a start with parallel spins.", "Band gap (r²SCAN): 4.85 eV, direct, at Γ."]}, "run_times": {"this_calculation": ["VASP, r²SCAN single point, 2 runs (11 atoms): 81 s (196 k-points) and 86 s (50 k-points, spin-polarised, light settings) on 4 vCPUs (AMD EPYC).", "The learned potential PET-OMat, finite-difference Hessian to precondition DFT's relaxation (11 atoms): 8 s on 4 vCPUs (AMD EPYC).", "VASP, r²SCAN relaxation (11 atoms, 50 k-points, 3 steps): 2.7 min on 4 vCPUs (AMD EPYC).", "VASP, r²SCAN single point with band energies (11 atoms, 108 k-points, bands at 68 k-points): 3.2 min on 4 vCPUs (AMD EPYC).", "Together these used 35 vCPU-minutes."]}}